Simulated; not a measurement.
{"formula": "FeScO3", "space_group": "R3c", "property": "spontaneous polarisation and its reversal", "method": {"name": "r²SCAN+U (U = 2.5 eV on Fe), by the Berry phase along a path from a relaxed non-polar structure, at 0 K", "program": "The DFT code, with our own scripts for that structure, the path, the branch and the barrier", "known_error": "In our tests on 22 ferroelectric phases, the polarisation at 0 K was typically 28% from the one measured at finite temperature and usually too high, by half or more in all five with barriers under 5 meV per atom. At worst it was 6.6 times the measured one in SrBi₂Ta₂O₉ and 3.5 times in Sn₂P₂S₆, or 1.9 and 2.3 times other published values, which we took up only after seeing those misses. No measurement tests the barrier or the field."}, "notes": ["The polarisation is the change from the reference, a non-polar structure halfway to the reversed crystal, on the one branch that the Berry phase follows over 7 points of a path from there to the crystal, which are interpolated and not relaxed. It is the charge that this route carries, and one that moves other atoms, or turns whole molecules, can give another size or the opposite sign.", "The reference was relaxed with its symmetry held, and is given with its own axes, origin and order of sites.", "The shifts of the crystal's sites run from the reference to the crystal, and are measured from the mean of the O atoms.", "The reference is the top of the path. Another route could be easier.", "The ideal field comes from the path's steepest slope of the energy against the polarisation, with the whole crystal turning over at once. Real crystals switch at far lower fields, by moving the walls between domains, if they don't break down first.", "The remaining notes are on the crystal's structure and ground state.", "The measured crystal that matches it was made under high pressure, and may be only metastable at normal pressure.", "Another structure of this formula, one from the Materials Project in space group P6_3cm, lies 8 meV per atom below the crystal.", "A real form can lie above another if it is made at high pressure or temperature. DFT can also misrank two forms, as r²SCAN puts rutile above anatase, and hcp Co above bcc.", "In our tests on oxides, the gap in r²SCAN with a U missed measured ones by 0.5 eV on average, and was about as often too wide as too narrow.", "r²SCAN+U can choose the wrong magnetic order, or give one to a crystal that really has none."], "values": {"spontaneous_polarisation_μC_per_cm2": 101, "switching_barrier_upper_bound_meV_per_atom": 144, "polar_well_depth_upper_bound_meV_per_atom": 144, "ideal_switching_field_upper_bound_MV_per_cm": 32.7, "its_components_along_the_axes_μC_per_cm2": {"c": -101}, "quanta_between_branches_μC_per_cm2": {"c": 205}, "shifts_along_the_polarisation_Å": {"Fe": 0.28, "Sc": 0.82, "O": 0.0}, "reference_band_gap_eV": 2.79, "reference_energy_above_the_crystal_meV_per_atom": 144, "reference_structure": {"space_group": "R-3c", "cell": {"a": 5.323, "c": 13.037}, "sites": [["Fe", "6b", 0, 0, 0], ["Sc", "6a", 0, 0, 0.25], ["O", "18e", 0.3764, 0, 0.25]]}}, "structure": {"cell": {"a": 5.202, "c": 13.935}, "sites": [["Fe", "6a", 0, 0, 0], ["Sc", "6a", 0, 0, 0.2113], ["O", "18b", 0.0194, 0.3104, 0.1036]], "relaxed_in": "r²SCAN+U (U = 2.5 eV on Fe)", "starting_structure": "a measured one from the Crystallography Open Database"}, "ground_state": {"method": "r²SCAN+U", "program": "dft", "energy_above_hull_meV_per_atom": 31, "magnetic_order": "antiferromagnetic"}, "notes_on_the_results": {"notes": ["The path has a gap at every point that was calculated.", "Another reference, in space group R-3c, lies 164 meV per atom above the crystal. Its unrelaxed path's barrier is 164 meV per atom. By that route the polarisation would be 104 μC/cm² along +c, since other atoms end in other places, and so more or less charge is carried across the crystal."]}, "run_times": {"this_property": ["The learned potential PET-OMat, screening of polarisation-switching paths (10 atoms, 2 paths): 11 s on 4 vCPUs (Intel Xeon).", "r²SCAN+U relaxation, 2 runs (10 atoms, spin-polarised): 11 s (98 k-points, 2 steps) and 27 s (108 k-points, 7 steps) on 16 vCPUs (AMD EPYC).", "r²SCAN+U relaxation (10 atoms, 108 k-points, spin-polarised, 7 steps): 86 s on 4 vCPUs (AMD EPYC).", "r²SCAN+U single point, 2 runs (10 atoms, 7×7×7 k-mesh, spin-polarised): 16 to 20 s each on 4 vCPUs (AMD EPYC).", "r²SCAN+U single point with band energies, 2 runs (10 atoms, 7×7×7 k-mesh, spin-polarised): 10 s (bands at 93 k-points) and 22 s (bands at 66 k-points) on 16 vCPUs (AMD EPYC).", "r²SCAN+U single point with band energies, 3 runs (10 atoms, 7×7×7 k-mesh, spin-polarised): from 28 s (bands at 14 k-points) to 36 s (bands at 10 k-points) on 4 vCPUs (AMD EPYC), summing to 94 s.", "r²SCAN+U single point with Berry-phase polarisation, 14 runs (10 atoms, spin-polarised): from 27 s (5×5×5 k-mesh) to 93 s (7×7×7 k-mesh) on 4 vCPUs, summing to 13 min.", "Together these used 86 vCPU-minutes."]}}